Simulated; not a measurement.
{"formula": "Rb4KCu3F12", "space_group": "I4/mmm", "property": "effective masses", "method": {"name": "r²SCAN without spin–orbit coupling or phonons, as the bare bands' conductivity masses, averaged over each edge's carriers at 300 K", "program": "The DFT code and BoltzTraP2 26.3.1", "known_error": "We have no test on magnets, whose masses depend strongly on the functional."}, "notes": ["A carrier's mass is the harmonic mean over directions.", "The distance to the next band is the least at one k-point, among the states within 0.1 eV of the edge.", "Spin–orbit coupling splits a degenerate valence top, and can make the holes' density-of-states mass lighter.", "The moments are held in their order, which a real crystal may have lost at 300 K. Another order, even of nearly the same energy, can halve or double a heavy mass.", "Values are capped at 50 mₑ. A heavier mass is only rough, and the interpolation's noise can make it far too light.", "The calculated cell is nearly 4 copies of a smaller one. That folds the bands, so the next band can be the same one, brought from another wavevector.", "The remaining notes are on the crystal's structure and ground state.", "r²SCAN can choose the wrong magnetic order, or give one to a crystal that really has none."], "caution": "Some of these results are doubtful; see the notes after them.", "structure": {"cell": {"a": 8.517, "c": 8.387}, "sites": [["Rb", "8f", 0.25, 0.25, 0.25], ["K", "2a", 0, 0, 0], ["Cu", "2b", 0, 0, 0.5], ["Cu", "4c", 0, 0.5, 0], ["F", "4d", 0, 0.5, 0.25], ["F", "4e", 0, 0, 0.2812], ["F", "8i", 0.2864, 0, 0], ["F", "8j", 0.267, 0.5, 0]], "relaxed_in": "r²SCAN", "starting_structure": "a calculated one from the Alexandria database"}, "values": {"electron_mass_mₑ": 1.4, "electron_masses_by_direction_mₑ": {"in the ab plane": 0.93, "along c": "over 50"}, "electron_density_of_states_mass_mₑ": 2.5, "effective_density_of_conduction_states_at_300_K_per_cm3": 9.8e+19, "distance_to_the_next_conduction_band_of_its_spin_eV": 0.62, "hole_mass_mₑ": 1.2, "hole_masses_by_direction_mₑ": {"in the ab plane": 0.96, "along c": 3.0}, "hole_density_of_states_mass_mₑ": 4.7, "effective_density_of_valence_states_at_300_K_per_cm3": 2.5e+20, "distance_to_the_next_valence_band_of_its_spin_eV": 0.0}, "ground_state": {"method": "r²SCAN", "program": "dft", "energy_above_hull_meV_per_atom": 6, "magnetic_order": "antiferromagnetic"}, "notes_on_the_results": {"notes": ["Electrons: 0.93 mₑ in the ab plane and 94 along c, with a harmonic mean of 1.39. Their density-of-states mass, with all bands and valleys, is 2.49 mₑ. At the edge's own wavevector, the next band of its spin lies 0.71 eV higher. Among the states within 0.1 eV of the edge, that vertical distance falls to about 0.62 eV.", "Two bands of one spin meet at the valence top, to within 5 meV.", "The gap of these bands, 0.53 eV, is well under HSE06's, 1.95, but HSE06 can overstate the gaps of such compounds, so either may be the nearer.", "The real crystal may be a metal, without these band edges.", "The remaining notes are on the crystal's structure and ground state.", "The crystal's relaxation began in space group Im-3m with 20 atoms in the primitive cell, and didn't keep that symmetry.", "Against the structure on which the magnetic orders were first compared, the lowest one's relaxation shifts atoms by up to 0.14 Å.", "Without a U, the gap in r²SCAN of a compound with moments on an open d shell can be several times too narrow."]}, "run_times": {"this_property": ["r²SCAN single point with band energies, 9 runs (40 atoms, 256 k-points, spin-polarised): from 37 s (bands at 42 k-points) to 6.1 min (bands at 235 k-points) on 16 vCPUs, summing to 24 min.", "BoltzTraP2, band interpolation and Boltzmann transport (40 atoms, 6 bands, 399 irreducible k-points): 8 s on 4 vCPUs (Intel Xeon).", "Together these used 6.5 vCPU-hours."]}}